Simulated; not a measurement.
{"series": "Hyperfine couplings: added H atoms in amorphous Ga–Zn oxide (Ga:Zn = 5:1)", "what_changes": "the site", "about": "These values are gathered from the members' own records, and the series may have further members that aren't given here. A pair of members is compared in the methods that have both. The methods disagree on it if two put it in opposite orders, each by more than any stated margin, and it's otherwise too close to tell if one is within that margin. Signs are counted likewise. A percentage is null where the mean size is within the margin. Agreement between methods doesn't show that they're right.", "quantities": [{"quantity": "the standard deviation of the whole ESR pattern at charge 0 (with a neutral H atom or a hole on O), in mT", "methods_and_checks": ["Plane-wave PAW DFT in VASP 6.6.1, with the potentials In_d, Ga_d_GW, Zn, O and H, at 450 eV, in a periodic amorphous cell of about 72 metal atoms, made self-consistent at the one k-point (¼, ¼, ¼). Each run begins with a rough one in PBEsol, which in a charged cell gives a BRMIX warning, as it starts from neutral atoms. Every run is a single point at a structure that r²SCAN relaxed in our DFT code, in a cell that a learned potential had quenched. A defect's structure is a minimum from a search about one site. It needn't be the lowest there, nor its charge the stable one. The cell has one defect for about 100 O, and a uniform background cancels any charge. Its O are matched to the perfect film's by the least movement, which also names any vacant site, and a distance from the defect is from the nearest of that site and its H. r²SCAN and LAK are meta-GGAs, and HSE06 is a screened hybrid. A hyperfine coupling, as ESR or ENDOR sees it, is between the cell's one unpaired electron and a nucleus, with the atoms at rest, scalar relativity and no spin–orbit coupling. It has an isotropic (Fermi contact) part and a dipolar one, and its principal values include both. The core's polarisation is included for O, and left out for the metals. The nuclear g-factors are 5.586 for ¹H, −0.758 for ¹⁷O, 1.231 for ¹¹⁵In, 1.344 for ⁶⁹Ga and 0.350 for ⁶⁷Zn, from PySCF's table. An atom's spin is that within its own sphere, so the atoms' spins add up to less than one, and H's small sphere holds only about 37% of a neutral H atom's. The spread is the share of the atoms over which the spin lies, by the participation ratio of their spins' sizes. The pattern's standard deviation is that in field of all the ESR lines together, resolved splittings included, from the couplings of all the cell's In, Ga and H, taken as those isotopes, over all directions, at a g of 2 and in a much greater field. It isn't one line's width, and where one nucleus gives most of it, ESR may see separate lines. In, Ga and Zn count as bonded to O within 2.65, 2.35 and 2.5 Å, and to H within 2.45, 2.2 and 2.25, and H to O within 1.3. Such a form is almost never the stable one, and many sites have none. Of about 2,100, 99% lay over the mean of the two neighbouring charges in HSE06, and a neutral H atom by 1.7 to 3.2 eV. In eight small radicals in r²SCAN, each element's largest principal values were on average within 3% of those of PySCF with all electrons. In another, whose spin lies in a p orbital of O, r²SCAN's isotropic part there was 50% too large, and HSE06's 4%. At a Zn with spin in its d shell, the core's term that is left out can exceed the isotropic coupling. In six defects' cells in r²SCAN, four k-points moved the largest isotropic coupling by at most 3%, though in three the gap closed, so a larger cell, which wasn't tried, might not hold the electron so. LAK's and HSE06's values are at r²SCAN's structure, and would differ at their own. No second code has repeated a film. Against the largest principal values at ten nuclei, of interstitial Zn in ZnSe, H in CaF₂, muonium in MgO and the radicals ZnH, GaO and InO, HSE06's median miss was 5%, with eight within 30%, which passes our bars of 15% and three quarters. r²SCAN's was 5%, and LAK's 6%. But the only Ga and In among them, in GaO and InO, were 46 and 68% too small in HSE06, 30 and 44% in r²SCAN, and 10 and 12% in LAK. We found no measured coupling of a vacancy, or in a film."], "members": [{"member": "cell 1, site 136", "r²SCAN": 21.2, "LAK": 21.3, "HSE06": 21.3}, {"member": "cell 4, site 165"}, {"member": "cell 6, site 113"}, {"member": "cell 6, site 141"}, {"member": "cell 7, site 171"}, {"member": "cell 8, site 133", "r²SCAN": 20.7, "HSE06": 20.8}]}, {"quantity": "⁶⁹Ga's isotropic coupling at the metal with the most spin at charge 0 (with a neutral H atom or a hole on O), in MHz", "methods_and_checks": ["Plane-wave PAW DFT in VASP 6.6.1, with the potentials In_d, Ga_d_GW, Zn, O and H, at 450 eV, in a periodic amorphous cell of about 72 metal atoms, made self-consistent at the one k-point (¼, ¼, ¼). Each run begins with a rough one in PBEsol, which in a charged cell gives a BRMIX warning, as it starts from neutral atoms. Every run is a single point at a structure that r²SCAN relaxed in our DFT code, in a cell that a learned potential had quenched. A defect's structure is a minimum from a search about one site. It needn't be the lowest there, nor its charge the stable one. The cell has one defect for about 100 O, and a uniform background cancels any charge. Its O are matched to the perfect film's by the least movement, which also names any vacant site, and a distance from the defect is from the nearest of that site and its H. r²SCAN and LAK are meta-GGAs, and HSE06 is a screened hybrid. A hyperfine coupling, as ESR or ENDOR sees it, is between the cell's one unpaired electron and a nucleus, with the atoms at rest, scalar relativity and no spin–orbit coupling. It has an isotropic (Fermi contact) part and a dipolar one, and its principal values include both. The core's polarisation is included for O, and left out for the metals. The nuclear g-factors are 5.586 for ¹H, −0.758 for ¹⁷O, 1.231 for ¹¹⁵In, 1.344 for ⁶⁹Ga and 0.350 for ⁶⁷Zn, from PySCF's table. An atom's spin is that within its own sphere, so the atoms' spins add up to less than one, and H's small sphere holds only about 37% of a neutral H atom's. The spread is the share of the atoms over which the spin lies, by the participation ratio of their spins' sizes. The pattern's standard deviation is that in field of all the ESR lines together, resolved splittings included, from the couplings of all the cell's In, Ga and H, taken as those isotopes, over all directions, at a g of 2 and in a much greater field. It isn't one line's width, and where one nucleus gives most of it, ESR may see separate lines. In, Ga and Zn count as bonded to O within 2.65, 2.35 and 2.5 Å, and to H within 2.45, 2.2 and 2.25, and H to O within 1.3. Such a form is almost never the stable one, and many sites have none. Of about 2,100, 99% lay over the mean of the two neighbouring charges in HSE06, and a neutral H atom by 1.7 to 3.2 eV. In eight small radicals in r²SCAN, each element's largest principal values were on average within 3% of those of PySCF with all electrons. In another, whose spin lies in a p orbital of O, r²SCAN's isotropic part there was 50% too large, and HSE06's 4%. At a Zn with spin in its d shell, the core's term that is left out can exceed the isotropic coupling. In six defects' cells in r²SCAN, four k-points moved the largest isotropic coupling by at most 3%, though in three the gap closed, so a larger cell, which wasn't tried, might not hold the electron so. LAK's and HSE06's values are at r²SCAN's structure, and would differ at their own. No second code has repeated a film. Against the largest principal values at ten nuclei, of interstitial Zn in ZnSe, H in CaF₂, muonium in MgO and the radicals ZnH, GaO and InO, HSE06's median miss was 5%, with eight within 30%, which passes our bars of 15% and three quarters. r²SCAN's was 5%, and LAK's 6%. But the only Ga and In among them, in GaO and InO, were 46 and 68% too small in HSE06, 30 and 44% in r²SCAN, and 10 and 12% in LAK. We found no measured coupling of a vacancy, or in a film."], "members": [{"member": "cell 1, site 136, Ga 34 (4 O and 1 H)", "r²SCAN": -129.0, "LAK": -130.0, "HSE06": -131.0}, {"member": "cell 8, site 133, Ga 51 (4 O and 1 H)", "r²SCAN": -60.0, "LAK": -72.0, "HSE06": -64.0}]}, {"quantity": "¹H's isotropic coupling at an H that isn't a hydroxyl's at charge 0 (with a neutral H atom or a hole on O), in MHz", "methods_and_checks": ["Plane-wave PAW DFT in VASP 6.6.1, with the potentials In_d, Ga_d_GW, Zn, O and H, at 450 eV, in a periodic amorphous cell of about 72 metal atoms, made self-consistent at the one k-point (¼, ¼, ¼). Each run begins with a rough one in PBEsol, which in a charged cell gives a BRMIX warning, as it starts from neutral atoms. Every run is a single point at a structure that r²SCAN relaxed in our DFT code, in a cell that a learned potential had quenched. A defect's structure is a minimum from a search about one site. It needn't be the lowest there, nor its charge the stable one. The cell has one defect for about 100 O, and a uniform background cancels any charge. Its O are matched to the perfect film's by the least movement, which also names any vacant site, and a distance from the defect is from the nearest of that site and its H. r²SCAN and LAK are meta-GGAs, and HSE06 is a screened hybrid. A hyperfine coupling, as ESR or ENDOR sees it, is between the cell's one unpaired electron and a nucleus, with the atoms at rest, scalar relativity and no spin–orbit coupling. It has an isotropic (Fermi contact) part and a dipolar one, and its principal values include both. The core's polarisation is included for O, and left out for the metals. The nuclear g-factors are 5.586 for ¹H, −0.758 for ¹⁷O, 1.231 for ¹¹⁵In, 1.344 for ⁶⁹Ga and 0.350 for ⁶⁷Zn, from PySCF's table. An atom's spin is that within its own sphere, so the atoms' spins add up to less than one, and H's small sphere holds only about 37% of a neutral H atom's. The spread is the share of the atoms over which the spin lies, by the participation ratio of their spins' sizes. The pattern's standard deviation is that in field of all the ESR lines together, resolved splittings included, from the couplings of all the cell's In, Ga and H, taken as those isotopes, over all directions, at a g of 2 and in a much greater field. It isn't one line's width, and where one nucleus gives most of it, ESR may see separate lines. In, Ga and Zn count as bonded to O within 2.65, 2.35 and 2.5 Å, and to H within 2.45, 2.2 and 2.25, and H to O within 1.3. Such a form is almost never the stable one, and many sites have none. Of about 2,100, 99% lay over the mean of the two neighbouring charges in HSE06, and a neutral H atom by 1.7 to 3.2 eV. In eight small radicals in r²SCAN, each element's largest principal values were on average within 3% of those of PySCF with all electrons. In another, whose spin lies in a p orbital of O, r²SCAN's isotropic part there was 50% too large, and HSE06's 4%. At a Zn with spin in its d shell, the core's term that is left out can exceed the isotropic coupling. In six defects' cells in r²SCAN, four k-points moved the largest isotropic coupling by at most 3%, though in three the gap closed, so a larger cell, which wasn't tried, might not hold the electron so. LAK's and HSE06's values are at r²SCAN's structure, and would differ at their own. No second code has repeated a film. Against the largest principal values at ten nuclei, of interstitial Zn in ZnSe, H in CaF₂, muonium in MgO and the radicals ZnH, GaO and InO, HSE06's median miss was 5%, with eight within 30%, which passes our bars of 15% and three quarters. r²SCAN's was 5%, and LAK's 6%. But the only Ga and In among them, in GaO and InO, were 46 and 68% too small in HSE06, 30 and 44% in r²SCAN, and 10 and 12% in LAK. We found no measured coupling of a vacancy, or in a film."], "members": [{"r²SCAN": 1120.0, "LAK": 1125.0, "HSE06": 1126.0}, {"r²SCAN": 1144.0, "LAK": 1157.0, "HSE06": 1147.0}]}, {"quantity": "⁶⁷Zn's isotropic coupling at the metal with the most spin at charge 0 (with a neutral H atom or a hole on O), in MHz", "methods_and_checks": ["Plane-wave PAW DFT in VASP 6.6.1, with the potentials In_d, Ga_d_GW, Zn, O and H, at 450 eV, in a periodic amorphous cell of about 72 metal atoms, made self-consistent at the one k-point (¼, ¼, ¼). Each run begins with a rough one in PBEsol, which in a charged cell gives a BRMIX warning, as it starts from neutral atoms. Every run is a single point at a structure that r²SCAN relaxed in our DFT code, in a cell that a learned potential had quenched. A defect's structure is a minimum from a search about one site. It needn't be the lowest there, nor its charge the stable one. The cell has one defect for about 100 O, and a uniform background cancels any charge. Its O are matched to the perfect film's by the least movement, which also names any vacant site, and a distance from the defect is from the nearest of that site and its H. r²SCAN and LAK are meta-GGAs, and HSE06 is a screened hybrid. A hyperfine coupling, as ESR or ENDOR sees it, is between the cell's one unpaired electron and a nucleus, with the atoms at rest, scalar relativity and no spin–orbit coupling. It has an isotropic (Fermi contact) part and a dipolar one, and its principal values include both. The core's polarisation is included for O, and left out for the metals. The nuclear g-factors are 5.586 for ¹H, −0.758 for ¹⁷O, 1.231 for ¹¹⁵In, 1.344 for ⁶⁹Ga and 0.350 for ⁶⁷Zn, from PySCF's table. An atom's spin is that within its own sphere, so the atoms' spins add up to less than one, and H's small sphere holds only about 37% of a neutral H atom's. The spread is the share of the atoms over which the spin lies, by the participation ratio of their spins' sizes. The pattern's standard deviation is that in field of all the ESR lines together, resolved splittings included, from the couplings of all the cell's In, Ga and H, taken as those isotopes, over all directions, at a g of 2 and in a much greater field. It isn't one line's width, and where one nucleus gives most of it, ESR may see separate lines. In, Ga and Zn count as bonded to O within 2.65, 2.35 and 2.5 Å, and to H within 2.45, 2.2 and 2.25, and H to O within 1.3. Such a form is almost never the stable one, and many sites have none. Of about 2,100, 99% lay over the mean of the two neighbouring charges in HSE06, and a neutral H atom by 1.7 to 3.2 eV. In eight small radicals in r²SCAN, each element's largest principal values were on average within 3% of those of PySCF with all electrons. In another, whose spin lies in a p orbital of O, r²SCAN's isotropic part there was 50% too large, and HSE06's 4%. At a Zn with spin in its d shell, the core's term that is left out can exceed the isotropic coupling. In six defects' cells in r²SCAN, four k-points moved the largest isotropic coupling by at most 3%, though in three the gap closed, so a larger cell, which wasn't tried, might not hold the electron so. LAK's and HSE06's values are at r²SCAN's structure, and would differ at their own. No second code has repeated a film. Against the largest principal values at ten nuclei, of interstitial Zn in ZnSe, H in CaF₂, muonium in MgO and the radicals ZnH, GaO and InO, HSE06's median miss was 5%, with eight within 30%, which passes our bars of 15% and three quarters. r²SCAN's was 5%, and LAK's 6%. But the only Ga and In among them, in GaO and InO, were 46 and 68% too small in HSE06, 30 and 44% in r²SCAN, and 10 and 12% in LAK. We found no measured coupling of a vacancy, or in a film."]}]}